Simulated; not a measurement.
{"formula": "CH8BLiN2O", "space_group": "C2/c", "property": "effective masses", "method": {"name": "r²SCAN+rVV10 without spin–orbit coupling or phonons, as the bare bands' conductivity masses, averaged over each edge's carriers at 300 K", "program": "The DFT code and BoltzTraP2 26.3.1", "known_error": "We have no test on bands as narrow as its holes', whose masses depend strongly on the functional, and whose real carriers often hop as small polarons, while in our tests the electrons' masses of 12 semiconductors were 8% off HSE06's."}, "notes": ["A carrier's mass is the harmonic mean over directions.", "The distance to the next band is the least at one k-point, among the states within 0.1 eV of the edge.", "Coordinates of k are in the reciprocal axes of the conventional cell.", "The remaining notes are on the crystal's structure and ground state.", "The gap in r²SCAN+rVV10 is typically 20 to 30% too narrow, by our tests."], "values": {"electron_mass_mₑ": 2.2, "electron_masses_by_direction_mₑ": {"along b": 1.6, "at 19° from a": 1.9, "at 19° from the normal to the ab plane": 5.2}, "electron_density_of_states_mass_mₑ": 3.5, "effective_density_of_conduction_states_at_300_K_per_cm3": 1.6e+20, "conduction_bottom_at": "near k = (0.63, 0, −0.47)", "distance_to_the_next_conduction_band_eV": 0.0, "hole_mass_mₑ": 14, "hole_masses_by_direction_mₑ": {"along b": 9.4, "at 2° from [101]": 14, "at 8° from [10−1]": 27}, "hole_density_of_states_mass_mₑ": 15, "effective_density_of_valence_states_at_300_K_per_cm3": 1.4e+21, "valence_top_at": "near k = (0, 0.59, 0)", "distance_to_the_next_valence_band_eV": 0.0}, "structure": {"cell": {"a": 14.417, "b": 5.739, "c": 13.198, "beta": 119.12}, "sites": [["Li", "4e", 0, 0.2176, 0.25], ["Li", "4e", 0, 0.7491, 0.25], ["B", "8f", 0.1364, 0.4756, 0.3779], ["C", "8f", 0.103, -0.0057, 0.6343], ["O", "8f", 0.0437, 0.0145, 0.6788], ["N", "8f", 0.1204, 0.1746, 0.5811], ["N", "8f", 0.1501, 0.2111, 0.1377], ["H", "8f", 0.0512, 0.5007, 0.3769], ["H", "8f", 0.0727, 0.3147, 0.5618], ["H", "8f", 0.1362, 0.4131, 0.7985], ["H", "8f", 0.1491, 0.2697, 0.3648], ["H", "8f", 0.1585, 0.3235, 0.2005], ["H", "8f", 0.1647, 0.1592, 0.5412], ["H", "8f", 0.2083, 0.4592, 0.9704], ["H", "8f", 0.2054, 0.2177, 0.1115]], "relaxed_in": "r²SCAN+rVV10", "starting_structure": "a calculated one from the Materials Cloud three-dimensional crystals database, as copied in the data set Massive Atomic Diversity"}, "ground_state": {"method": "r²SCAN+rVV10", "program": "dft", "energy_above_hull_meV_per_atom": 270, "magnetic_order": "none"}, "run_times": {"this_property": ["r²SCAN+rVV10 single point with band energies, 7 runs (56 atoms, 24 k-points): from 8 s (bands at 2 k-points) to 37 s (bands at 320 k-points) on 16 vCPUs (AMD EPYC), summing to 2.5 min.", "BoltzTraP2, band interpolation and Boltzmann transport (56 atoms, 9 bands, 558 irreducible k-points): 19 s on 4 vCPUs (AMD EPYC).", "Together these used 42 vCPU-minutes."]}}